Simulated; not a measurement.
{"formula": "NdCu3Ru4O12", "space_group": "Im-3", "property": "orbital make-up of the electronic states", "method": {"name": "r²SCAN+U (U = 3 eV on Cu), with Löwdin's projections of the states", "program": "our DFT code", "known_error": "In our tests on eleven compounds of Cr to Ni, VASP's U, which acts on other orbitals than our DFT code's, gave the d states 1 to 9 points more of the valence edge, in one made the lowest empty state another band's, and moved the d states' centre up by up to 0.4 eV and the anion's p down by up to 0.6 in the five where those were compared, while another choice of orbitals often changes a share by 10 to 60% of itself."}, "notes": ["Our DFT code projects the states on free atoms' orbitals, made orthogonal by Löwdin's method, and our own script averages over energy, so counts and shares are approximate.", "A shell's centre is the mean energy of the middle 80% of its filled states, over all its element's atoms, and its marks are the means around their 10% and 90% points. Its count includes its share of the bonds, so a formally empty shell has one too.", "What a shell has below the lowest energy that is counted, as in the 2s bands of N, O and F, is left out, so its count can be short.", "Energies are from the Fermi level, and states are counted down to −12 eV. A shell may have gaps between its marks, so its centre is a mean and needn't be a level. Weight in a distant band can pull a mark far out, and the centre too.", "The U lowers the filled states of the shell that it acts on and raises the empty ones, so these figures depend on its size.", "Densities of states are of both spins, and are converged to about 5%, except beside narrow peaks and in dips. Those at the Fermi level are averaged over about 0.1 eV, so beside a steep edge they take in its tail.", "The rest of the states lies in shells that aren't named, such as most elements' outer s, or in no orbital, as between the atoms. Most metals' empty p shells aren't projected on, so their neighbours' counts and shares take in part of that weight.", "The d shell of Nd is wide enough to take in part of the neighbours' states, so its weight in the filled states and at the Fermi level can be too high.", "The remaining notes are on the crystal's structure and ground state.", "Nd is calculated as trivalent, with its 4f electrons held in the core, so their moment and levels are left out. Its PAW file is pslibrary's, regenerated with an added f projector that was set by agreement with VASP.", "r²SCAN+U can choose the wrong magnetic order, or give one to a crystal that really has none."], "caution": "The crystal's structure or ground state is in some doubt; see the notes after the results.", "structure": {"cell": {"a": 7.482}, "sites": [["Nd", "2a", 0, 0, 0], ["Cu", "6b", 0, 0.5, 0.5], ["Ru", "8c", 0.25, 0.25, 0.25], ["O", "24g", 0, 0.1743, 0.3035]], "relaxed_in": "r²SCAN+U (U = 3 eV on Cu)", "starting_structure": "a measured one from the Crystallography Open Database"}, "values": {"filled_shells": {"Nd 5d": {"electrons_per_atom": 1.2, "centre_eV": -4.97, "lower_mark_eV": -7.5, "upper_mark_eV": -2.0}, "Cu 3d": {"electrons_per_atom": 9.3, "centre_eV": -4.06, "lower_mark_eV": -6.5, "upper_mark_eV": -2.5}, "Ru 4d": {"electrons_per_atom": 6.0, "centre_eV": -3.65, "lower_mark_eV": -7.5, "upper_mark_eV": -0.5}, "O 2p": {"electrons_per_atom": 4.9, "centre_eV": -4.92, "lower_mark_eV": -7.4, "upper_mark_eV": -1.9}}, "states_at_the_fermi_level_per_eV_per_atom": 0.28, "mean_states_per_eV_per_atom_in_ranges_from_the_fermi_level": {"−1.5 to 0 eV": 0.46, "−0.3 to 0 eV": 0.31, "0 to 0.3 eV": 0.31, "0 to 1.5 eV": 0.32}, "shares_at_the_fermi_level_percent": {"Ru 4d": 71, "O 2p": 22, "Cu 3d": 2, "Nd 5d": 1, "the rest": 4}, "states_at_the_fermi_level_per_eV_per_atom_of_its_element": {"Nd 5d": 0.061, "Cu 3d": 0.04, "Ru 4d": 0.99, "O 2p": 0.1}}, "ground_state": {"method": "r²SCAN+U", "program": "our DFT code", "energy_above_hull_meV_per_atom": 22, "magnetic_order_without_4f_moments": "ferrimagnetic", "kind_of_order_is_decided_in_this_method": false}, "notes_on_the_results": {"notes": ["Within 1.5 eV of the Fermi level the density of states, per eV and atom and averaged over about 0.1 eV, is highest (0.76) at −0.50 eV. It stays above half of that from −1.23 to −0.33 eV. Within 1.5 eV of the Fermi level it is lowest (0.11) at +1.15 eV.", "The remaining notes are on the crystal's structure and ground state.", "The magnetic order is undecided, since the lowest states are too close to rank with confidence.", "The electrons with a U may settle in several states, and this is the lowest that a search found in this cell.", "The crystal comes out as a metal with its U, which suits insulators: a U favours moments, and an order of charges or orbitals that would open a gap can be missed.", "The ground state leaves out spin–orbit coupling, which is strong on Ru, and can change or remove the moments, and with them the order and any gap."]}, "run_times": {"this_property": ["Our DFT code, r²SCAN+U single point with density of states (20 atoms, 7×7×7 k-mesh, 13×13×13 k-mesh for the density of states, spin-polarised): 2.2 min on 16 vCPUs (AMD EPYC)."]}}